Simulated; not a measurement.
{"formula": "La2Sb2O7", "space_group": "P1", "property": "band gap under pressure", "method": {"name": "r²SCAN, from cells of slightly less and more volume with the shape and atoms relaxed, at 0 K", "program": "dft", "known_error": "In our tests of r²SCAN on nine mostly stiff crystals without moments, the gap's dE/d ln V was on average 1.0 eV from the measured one and its dE/dP 7 meV per GPa, though a soft crystal's error per GPa can be many times that."}, "notes": ["The slopes leave out spin–orbit coupling, which can change them.", "The remaining notes are on the crystal's structure and ground state.", "The gap in r²SCAN is typically 20 to 30% too narrow, by our tests."], "caution": "Some of these results are doubtful; see the notes after them.", "structure": {"cell": {"a": 3.983, "b": 6.717, "c": 6.723, "alpha": 67.55, "beta": 89.4, "gamma": 89.16}, "sites": [["La", "1a", 0, 0, 0], ["La", "1a", 0.4742, 1.0133, 0.4867], ["Sb", "1a", 0.6052, 0.5113, 0.0376], ["Sb", "1a", 0.9685, 0.5197, 0.5273], ["O", "1a", 0.4677, 0.536, 0.5284], ["O", "1a", 0.4955, 0.077, 0.125], ["O", "1a", 0.5267, 0.8167, 0.8637], ["O", "1a", 0.9572, 0.4474, 0.8488], ["O", "1a", 0.9695, 0.5961, 0.2044], ["O", "1a", 0.9776, 0.8335, 0.4511], ["O", "1a", 0.978, 0.2077, 0.5879]], "relaxed_in": "r²SCAN", "starting_structure": "a calculated one from the Alexandria database"}, "values": {"gap_slope_with_pressure_meV_per_GPa": null, "gap_slope_with_log_volume_eV": null, "least_direct_gap_slope_with_log_volume_eV": null, "hydrostatic_bulk_modulus_GPa": null}, "ground_state": {"method": "r²SCAN", "program": "dft", "energy_above_hull_meV_per_atom": 76, "band_gap_eV": 2.32, "band_gap_with_spin_orbit_eV": 2.32, "magnetic_order": "none"}, "notes_on_the_results": {"notes": ["Under pressure the structure rearranges, with atoms moving by up to 0.14 Å, so the numbers that follow may be far off, and don't count as results. With 2% less and more volume (steps of 0.02 in ln V), and the shape and atoms relaxed, the pressure changes by +2.01 and −1.88 GPa, which is a bulk modulus of 97.5 GPa. Each 1% of volume changes a by 0.23%, b by 0.38% and c by 0.40%, and the angles too. The r²SCAN gap changes by +44 meV when squeezed and by −22 meV when stretched. Those make no single slope. The squeezed side alone gives a dE/d ln V of −2.19 eV and the stretched side −1.12, and neither counts as a result. The least direct gap changes by +69 meV when squeezed and by −43 meV when stretched. Those make no single slope. The squeezed side alone gives a dE/d ln V of −3.45 eV and the stretched side −2.16, and neither counts as a result."]}, "run_times": {"this_property": ["r²SCAN relaxation in a fixed cell, 11 runs (11 atoms, 240 k-points): from 26 s (3 steps) to 49 s (7 steps) on 16 vCPUs (AMD EPYC), summing to 7.7 min.", "r²SCAN single point with band energies (11 atoms, 54 k-points, bands at 93 k-points): 24 s on 4 vCPUs (AMD EPYC).", "r²SCAN single point with band energies, 2 runs (11 atoms, 54 k-points, bands at 107 k-points): 10 s each on 16 vCPUs (AMD EPYC).", "Together these used 2.2 vCPU-hours."]}}